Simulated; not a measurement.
{"formula": "Ca2LaNi", "space_group": "Amm2", "property": "Bader charges", "method": {"name": "r²SCAN, with Bader's analysis of the density", "program": "our DFT code", "known_error": "In our tests on over 100 crystals, our DFT code's and VASP's mean charges of an element differed by 0.01 e in the median, and by about 0.3 e at most, in perchlorates, where our DFT code's match a calculation with all the electrons."}, "notes": ["A Bader charge is not an oxidation state: in a salt it's usually smaller, and in an alloy it also counts how the atoms share the space.", "Our own script averages the atoms' charges, and gives any maximum of the density on a bond between two like atoms of a non-metal or metalloid to those atoms.", "Electrons between the atoms, as in an electride, count as an atom's unless the density has a maximum there."], "caution": "Some of these results are doubtful; see the notes after them.", "structure": {"cell": {"a": 3.738, "b": 4.141, "c": 16.929}, "sites": [["Ca", "2a", 0, 0, 0], ["Ca", "2b", 0.5, 0, 0.3321], ["La", "2a", 0, 0, 0.674], ["Ni", "2b", 0.5, 0, 0.1531]], "relaxed_in": "r²SCAN", "starting_structure": "a calculated one from the Alexandria database"}, "values": {"mean_charges_e": {"Ca": null, "La": 0.78, "Ni": -1.83}, "mean_basin_volumes_Å3": {"Ca": 25.1, "La": 31.4, "Ni": 33.5}, "electrons_outside_the_atoms_per_formula_unit": null}, "ground_state": {"method": "r²SCAN", "program": "our DFT code", "energy_above_hull_meV_per_atom": 65, "magnetic_order": "none"}, "notes_on_the_results": {"notes": ["The density has maxima away from the nuclei, whose 0.82 electrons per formula unit belong to no atom.", "Some are so faint that a small change of the density could remove them. Ca has +0.94 e with them and about +0.53 without, so its charge is not settled.", "The basins leave out 12% of the cell, where the density is under 0.001 electrons per bohr³ or belongs to no atom.", "The remaining notes are on the crystal's structure and ground state.", "Another structure of this formula, one built by analogy with a form of LaMg₂Ni, in space group Cmcm, lies 12 meV per atom below the crystal."]}, "run_times": {"this_property": ["Our DFT code, r²SCAN single point with Bader charges (4 atoms, 1,536 k-points): 81 s on 4 vCPUs (Intel Xeon)."]}}